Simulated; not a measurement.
{"formula": "CaLa4Au5", "space_group": "P4/mmm", "property": "Bader charges", "method": {"name": "r²SCAN, with Bader's analysis of the density", "program": "our DFT code", "known_error": "In our tests on over 100 crystals, our DFT code's and VASP's mean charges of an element differed by 0.01 e in the median, and by about 0.3 e at most, in perchlorates, where our DFT code's match a calculation with all the electrons."}, "notes": ["A Bader charge is not an oxidation state: in a salt it's usually smaller, and in an alloy it also counts how the atoms share the space.", "Our own script averages the atoms' charges, and gives any maximum of the density on a bond between two like atoms of a non-metal or metalloid to those atoms.", "Electrons between the atoms, as in an electride, count as an atom's unless the density has a maximum there.", "The values leave out spin–orbit coupling."], "values": {"mean_charges_e": {"Ca": 1.39, "La": 1.5, "Au": -1.48}, "mean_basin_volumes_Å3": {"Ca": 14.6, "La": 22.5, "Au": 31.7}}, "structure": {"cell": {"a": 3.749, "c": 18.699}, "sites": [["Ca", "1a", 0, 0, 0], ["La", "2g", 0, 0, 0.1947], ["La", "2g", 0, 0, 0.3987], ["Au", "1d", 0.5, 0.5, 0.5], ["Au", "2h", 0.5, 0.5, 0.098], ["Au", "2h", 0.5, 0.5, 0.2975]], "relaxed_in": "r²SCAN", "starting_structure": "a calculated one from the Alexandria database"}, "ground_state": {"method": "r²SCAN", "program": "our DFT code", "energy_above_hull_meV_per_atom": 60, "magnetic_order": "none"}, "run_times": {"this_property": ["Our DFT code, r²SCAN single point with Bader charges (10 atoms, 507 k-points): 48 s on 4 vCPUs (Intel Xeon)."]}}